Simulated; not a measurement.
{"formula": "Mg6Ag5Sn", "space_group": "Immm", "property": "relaxed structure and formation energy", "method": {"name": "r²SCAN", "program": "dft", "known_error": "On alloys and other crystals with few anions or none in our tests, it missed measured formation enthalpies by 0.05 eV per atom and volumes by 1.5% on average. Its competing phases and elements may have used any of our builds. Put on one zero, their energies agreed within 0.13 meV per atom in nine of ten, but about one magnetic run in fifty ended in another state."}, "notes": ["A learned potential took the relaxation's first steps, and DFT finished it. No distortion of lower symmetry was looked for, except any that an order of spins or orbitals brings, so the crystal may be unstable against one.", "The values with spin–orbit coupling rest on a further run, with no atom moved. All the others leave it out.", "The hull is built from a list of measured and predicted phases of these elements, in the same method. Most of those were relaxed by a learned potential and then loosely by DFT, which in a few left the potential's cell as it was.", "In our tests the cohesive energies of 22 transition metals missed by 0.4 eV per atom on average, and a compound carries its elements' errors in proportion.", "The states at the Fermi level are averaged over about 0.1 eV.", "A label such as Mg1 counts that element's sites, in the structure's order.", "The formation energy is relative to hcp Mg, fcc Ag and grey Sn.", "Our list of phases has no other structure of this formula, so none was compared.", "r²SCAN puts grey tin, the reference for Sn, about 0.1 eV per atom too far below white tin, the metal (against the real difference in Mehl et al., arXiv:2010.07168). So a metal's formation energy can be about 0.1 eV too high for each Sn atom, as our fit to measured intermetallics also finds, with a wide scatter. That changes its energy above the hull only where elemental Sn is a competing phase."], "values": {"formation_energy_eV_per_atom": -0.182, "energy_above_hull_meV_per_atom": 28, "cohesive_energy_eV_per_atom": 2.5, "band_gap_eV": 0.0, "states_at_fermi_level_per_eV_per_atom": 0.26, "unenhanced_sommerfeld_coefficient_mJ_per_K2_per_mol_of_atoms": 0.6, "density_g_per_cm3": 5.91, "volume_Å3_per_atom": 18.82, "magnetic_order": "none", "formation_energy_with_spin_orbit_eV_per_atom": -0.183, "band_gap_with_spin_orbit_eV": 0.0, "states_at_fermi_level_with_spin_orbit_per_eV_per_atom": 0.26, "dimensions_of_bonding": 3, "is_polar": false, "nearest_neighbours_Å": {"Mg–Ag": 2.83, "Mg–Sn": 2.98}, "neighbours": {"Mg1": "6 Ag (2 at 2.83, 2 at 2.84 and 2 at 2.96 Å), 2 Sn at 2.98 Å and 5 Mg (1 at 3.22 and 4 at 3.35 Å)", "Mg2": "7 Ag at 2.84 to 2.94 Å, 1 Sn at 3.00 Å and 5 Mg (2 at 3.19 and 3 at 3.35 Å)", "Ag1": "8 Mg (4 at 2.83 and 4 at 2.93 Å), 4 Ag at 3.29 Å and 2 Sn at 3.47 Å", "Ag2": "8 Mg (2 at 2.84, 4 at 2.87 and 2 at 2.88 Å) and 4 Ag (2 at 3.29 and 2 at 3.32 Å)", "Ag3": "8 Mg (2 at 2.84, 4 at 2.94 and 2 at 2.96 Å), 2 Sn at 3.27 Å and 2 Ag at 3.32 Å", "Sn": "8 Mg (4 at 2.98 and 4 at 3.00 Å) and 6 Ag (4 at 3.27 and 2 at 3.47 Å)"}, "lowest_mixture_of_other_formulas": [{"formula": "MgAg", "space_group": "Pm-3m", "share_of_atoms": 0.75, "formation_energy_eV_per_atom": -0.211, "structure_is_from": "the Materials Project"}, {"formula": "Mg2Sn", "space_group": "Fm-3m", "share_of_atoms": 0.125, "formation_energy_eV_per_atom": -0.26, "structure_is_from": "the Materials Project"}, {"formula": "MgAgSn", "space_group": "F-43m", "share_of_atoms": 0.125, "formation_energy_eV_per_atom": -0.153, "structure_is_by_analogy": true}], "energy_above_that_mixture_meV_per_atom": 28}, "structure": {"cell": {"a": 4.645, "b": 6.942, "c": 14.007}, "sites": [["Mg", "4g", 0, 0.2318, 0], ["Mg", "8l", 0, 0.2586, 0.328], ["Ag", "2b", 0, 0.5, 0.5], ["Ag", "4i", 0, 0, 0.1668], ["Ag", "4j", 0.5, 0, 0.3357], ["Sn", "2c", 0.5, 0.5, 0]], "relaxed_in": "r²SCAN", "before_relaxation": {"source": "a calculated one from the Alexandria database", "space_group": "Immm", "cell": {"a": 4.697, "b": 6.992, "c": 14.118}, "sites": [["Mg", "4g", 0, 0.2308, 0], ["Mg", "8l", 0, 0.2588, 0.3281], ["Ag", "2b", 0, 0.5, 0.5], ["Ag", "4i", 0, 0, 0.1673], ["Ag", "4j", 0.5, 0, 0.3363], ["Sn", "2c", 0.5, 0.5, 0]]}}, "notes_on_the_results": {"notes": ["The relaxed crystal is itself among the listed phases, one from Alexandria.", "No lower state came from starting with parallel spins."]}, "run_times": {"relaxation_and_ground_state": ["The learned potential PET-MAD, first guess at the structure, which DFT may not use (12 atoms): 12 s on 4 vCPUs (AMD EPYC).", "r²SCAN single point, 4 runs (12 atoms): from 8 s (135 k-points, light settings) to 20 s (135 k-points, spin-polarised, light settings) on 4 vCPUs (AMD EPYC), summing to 51 s.", "r²SCAN single point (12 atoms, 432 k-points): 9 s on 16 vCPUs (AMD EPYC).", "r²SCAN relaxation, 2 runs (12 atoms): 10 s (200 k-points, 6 steps) and 11 s (432 k-points, 5 steps) on 16 vCPUs (AMD EPYC).", "r²SCAN single point with band energies (12 atoms, 192 k-points, bands at 175 k-points): 13 s on 16 vCPUs (AMD EPYC).", "r²SCAN single point with density of states (12 atoms, 135 k-points, 1,080-point k-mesh for the density of states): 9 s on 16 vCPUs (AMD EPYC).", "r²SCAN+SOC single point with density of states (12 atoms, 135 k-points, 1,080-point k-mesh for the density of states): 40 s on 16 vCPUs (AMD EPYC).", "Together these used 29 vCPU-minutes."]}}